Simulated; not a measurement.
{"formula": "Sc3Ni2Ir", "space_group": "P4/mmm", "property": "relaxed structure and formation energy", "method": {"name": "r²SCAN", "program": "dft", "known_error": "On alloys and other crystals with few anions or none in our tests, it missed measured formation enthalpies by 0.05 eV per atom and volumes by 1.5% on average. Its competing phases and elements may have used any of our builds. Put on one zero, their energies agreed within 0.13 meV per atom in nine of ten, but about one magnetic run in fifty ended in another state."}, "notes": ["A learned potential took the relaxation's first steps, and DFT finished it. No distortion of lower symmetry was looked for, except any that an order of spins or orbitals brings, so the crystal may be unstable against one.", "The values with spin–orbit coupling rest on a further run, with no atom moved. All the others leave it out.", "The hull is built from a list of measured and predicted phases of these elements, in the same method. Most of those were relaxed by a learned potential and then loosely by DFT, which in a few left the potential's cell as it was.", "In our tests the cohesive energies of 22 transition metals missed by 0.4 eV per atom on average, and a compound carries its elements' errors in proportion.", "The states at the Fermi level are averaged over about 0.1 eV.", "A label such as Sc1 counts that element's sites, in the structure's order.", "The formation energy is relative to hcp Sc (ferromagnetic in r²SCAN, unlike the real metal; the moments lower that metal by about 40 meV per Sc atom), ferromagnetic fcc Ni and fcc Ir."], "caution": "Some of these results are doubtful; see the notes after them.", "values": {"formation_energy_eV_per_atom": -0.689, "energy_above_hull_meV_per_atom": 18, "cohesive_energy_eV_per_atom": 5.44, "band_gap_eV": 0.0, "states_at_fermi_level_per_eV_per_atom": 0.53, "unenhanced_sommerfeld_coefficient_mJ_per_K2_per_mol_of_atoms": 1.25, "density_g_per_cm3": 7.72, "volume_Å3_per_atom": 15.94, "magnetic_order": "none", "formation_energy_with_spin_orbit_eV_per_atom": -0.682, "band_gap_with_spin_orbit_eV": 0.0, "states_at_fermi_level_with_spin_orbit_per_eV_per_atom": 0.54, "dimensions_of_bonding": 3, "is_polar": false, "nearest_neighbours_Å": {"Sc–Ni": 2.73, "Sc–Ir": 2.77}, "neighbours": {"Sc1": "8 Ni at 2.73 Å and 6 Sc (4 at 3.15 and 2 at 3.16 Å)", "Sc2": "4 Ni at 2.74 Å, 4 Ir at 2.77 Å and 6 Sc (4 at 3.15, 1 at 3.16 and 1 at 3.30 Å)", "Ni": "8 Sc (4 at 2.73 and 4 at 2.74 Å), 5 Ni (1 at 3.14 and 4 at 3.15 Å) and 1 Ir at 3.25 Å", "Ir": "8 Sc at 2.77 Å, 4 Ir at 3.15 Å and 2 Ni at 3.25 Å"}, "lowest_mixture_of_other_formulas": [{"formula": "Sc2NiIr", "space_group": "Fm-3m", "share_of_atoms": 0.667, "formation_energy_eV_per_atom": -0.826, "structure_is_from": "the Materials Project"}, {"formula": "ScNi", "space_group": "Pm-3m", "share_of_atoms": 0.333, "formation_energy_eV_per_atom": -0.466, "structure_is_from": "the Materials Project"}], "energy_above_that_mixture_meV_per_atom": 18}, "structure": {"cell": {"a": 3.152, "c": 9.627}, "sites": [["Sc", "1a", 0, 0, 0], ["Sc", "2g", 0, 0, 0.3284], ["Ni", "2h", 0.5, 0.5, 0.1629], ["Ir", "1d", 0.5, 0.5, 0.5]], "relaxed_in": "r²SCAN", "before_relaxation": {"source": "a calculated one from the Alexandria database", "space_group": "P4/mmm", "cell": {"a": 3.145, "c": 9.851}, "sites": [["Sc", "1a", 0, 0, 0], ["Sc", "2g", 0, 0, 0.3291], ["Ni", "2h", 0.5, 0.5, 0.1637], ["Ir", "1d", 0.5, 0.5, 0.5]]}}, "notes_on_the_results": {"notes": ["Another structure of this formula, one from Alexandria in space group P-3m1, lies 15 meV per atom below the crystal. That structure has a formation energy of −0.703 eV per atom and 16.0 Å³ per atom, and is listed with 12 atoms in its primitive cell. On its own mesh of k-points, that structure's gap is zero in r²SCAN.", "No lower state came from starting with parallel or opposed spins. The first, coarse run had moments, which died in the relaxation."]}, "run_times": {"relaxation_and_ground_state": ["The learned potential PET-OMat, first guess at the structure, which DFT may not use (6 atoms): 9 s on 4 vCPUs (AMD EPYC).", "r²SCAN single point, 13 runs: from 6 s (6 atoms, 324 k-points, light settings) to 48 s (12 atoms, 200 k-points, spin-polarised, light settings) on 4 vCPUs, summing to 3.1 min.", "r²SCAN relaxation, 2 runs (6 atoms, 392 k-points, spin-polarised, 5 steps): 8 to 10 s each on 16 vCPUs (AMD EPYC).", "r²SCAN single point with band energies (6 atoms, 486 k-points, bands at 234 k-points): 16 s on 4 vCPUs (AMD EPYC).", "r²SCAN single point with density of states (6 atoms, 243 k-points, 1,944-point k-mesh for the density of states): 9 s on 4 vCPUs (AMD EPYC).", "r²SCAN+SOC single point with density of states (6 atoms, 243 k-points, 1,944-point k-mesh for the density of states): 17 s on 16 vCPUs (AMD EPYC).", "Together these used 24 vCPU-minutes."]}}